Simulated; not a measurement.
{"formula": "RaPtH6", "space_group": "R-3m", "property": "spin–orbit splittings at the band edges", "method": {"name": "r²SCAN with spin–orbit coupling", "program": "dft", "known_error": "In our tests on 11 semiconductors with no atom heavier than tellurium, r²SCAN's split-off energies were typically 5% under the measured ones (in Carrier and Wei, arXiv:cond-mat/0403409), while its gaps are usually too narrow, and its spin splittings have had only one test against measurement (Sakano et al., arXiv:1205.3005)."}, "notes": ["The bands, and so the gap, were made self-consistent with spin–orbit coupling, with no atom moved.", "The crystal has an inversion, which with time reversal keeps every level twofold, so no band's spins are split.", "Coordinates of k are in the reciprocal axes of the conventional cell.", "The remaining notes are on the crystal's structure and ground state.", "Nearly all the compounds of Ra from which the hull is built are copies of like elements' compounds, so a missing competing phase is likelier than usual.", "The gap in r²SCAN is typically 20 to 30% too narrow, by our tests.", "With spin–orbit coupling a gap in r²SCAN is usually too narrow, so it needn't be nearer the real one than the gap without."], "values": {"r²SCAN_gap_without_the_coupling_eV": 3.63, "r²SCAN_gap_with_the_coupling_eV": 3.43, "valence_top_at": "Γ", "conduction_bottom_at": "zone-boundary point k = (0, 0.5, 1)", "valence_split_off_energy_eV": 0.86, "valence_spin_splitting_meV": 0, "valence_spin_splitting_coefficient_α_eV_Å": 0, "conduction_spin_splitting_meV": 0, "conduction_spin_splitting_coefficient_α_eV_Å": 0}, "structure": {"cell": {"a": 5.232, "c": 13.031}, "sites": [["Ra", "3a", 0, 0, 0], ["Pt", "3b", 0, 0, 0.5], ["H", "18h", 0.1498, 0.8502, 0.4302]], "relaxed_in": "r²SCAN", "starting_structure": "a guess, made by putting other elements into another crystal's structure, with its cell estimated from like compounds, by learned potentials and a fit to DFT's volumes"}, "ground_state": {"method": "r²SCAN", "program": "dft", "energy_above_hull_meV_per_atom": 0, "magnetic_order": "none"}, "notes_on_the_results": {"notes": ["Without the coupling, the valence edge at Γ has three levels within 22 meV. With it, the second pair of levels there lies 6.1 meV lower than the first, and the third 863 meV lower. That fits one threefold level which the crystal field has split, with a split-off energy of 860 meV, though the levels' orbitals weren't examined.", "Without the coupling, the conduction edge isn't a threefold level that lies clear of the other bands, so it gets no split-off energy."]}, "run_times": {"this_property": ["r²SCAN+SOC single point with band energies (8 atoms, 108 k-points, with a search for the band edges over many further k-points): 11 s on 16 vCPUs (AMD EPYC)."]}}